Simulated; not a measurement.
{"formula": "Ba2MgMo4(P2O7)4", "space_group": "P1", "property": "band gap", "method": {"name": "HSE06, without phonons or spin–orbit coupling", "program": "dft", "known_error": "In our one test on a magnet of a 4d or 5d metal HSE06's gap was about 2 eV wider than the measured one, and in 44 magnetic insulators of 3d metals it missed by 0.7 eV on average."}, "notes": ["Excitations within a partly filled d shell can absorb light far below this gap.", "An atomic sphere holds only a third to three quarters of a 4d or 5d ion's spin.", "Coordinates of k are in the reciprocal axes of the conventional cell.", "The remaining notes are on the crystal's structure and ground state.", "The gap in r²SCAN+U may be too narrow, but a U on Mo or W can also open a gap in a crystal that is really a metal.", "r²SCAN+U can choose the wrong magnetic order, or give one to a crystal that really has none."], "caution": "Some of these results are doubtful; see the notes after them.", "values": {"band_gap_eV": 2.77, "gap_type": "direct", "valence_top_at": "zone-boundary point k = (0.5, 0, 0.5)", "conduction_bottom_at": "zone-boundary point k = (0.5, 0, 0.5)", "least_direct_gap_eV": 2.77, "sizes_of_the_largest_moments_within_atomic_spheres_μB": {"Mo": 2.32}}, "structure": {"cell": {"a": 7.927, "b": 7.99, "c": 10.028, "alpha": 75.96, "beta": 77.59, "gamma": 83.71}, "sites": [["Ba", "1a", 0.0048, -0.01, 0.0119], ["Ba", "1a", 0.4876, 0.4973, 0.5512], ["Mg", "1a", 0.1028, 0.9001, 0.4397], ["Mo", "1a", 0.0041, 0.4783, 0.512], ["Mo", "1a", 0.0073, 0.4811, 0.0274], ["Mo", "1a", 0.4702, 0.0354, 0.2662], ["Mo", "1a", 0.5506, 0.9215, 0.782], ["P", "1a", 0.1967, 0.7777, 0.7352], ["P", "1a", 0.2742, 0.1257, 0.5874], ["P", "1a", 0.2959, 0.6851, 0.2322], ["P", "1a", 0.3635, 0.2203, 0.9583], ["P", "1a", 0.6548, 0.7469, 0.0897], ["P", "1a", 0.7274, 0.2706, 0.8088], ["P", "1a", 0.7572, 0.8614, 0.4764], ["P", "1a", 0.7956, 0.2375, 0.3173], ["O", "1a", 0.0624, 0.718, 0.8638], ["O", "1a", 0.1606, 0.9886, 0.7087], ["O", "1a", 0.173, 0.7327, 0.6015], ["O", "1a", 0.1904, 0.2986, 0.6059], ["O", "1a", 0.1994, 0.3187, 0.9212], ["O", "1a", 0.2159, 0.6947, 0.1102], ["O", "1a", 0.2424, 0.5487, 0.3656], ["O", "1a", 0.2597, 0.0824, 0.4483], ["O", "1a", 0.273, 0.8664, 0.2727], ["O", "1a", 0.3705, 0.04, 0.9281], ["O", "1a", 0.3764, 0.2145, 0.1078], ["O", "1a", 0.3839, 0.7403, 0.7513], ["O", "1a", 0.4589, 0.109, 0.6106], ["O", "1a", 0.5031, 0.6457, 0.2048], ["O", "1a", 0.519, 0.3234, 0.8503], ["O", "1a", 0.5973, 0.8548, 0.4184], ["O", "1a", 0.6293, 0.7405, 0.9468], ["O", "1a", 0.6222, 0.2166, 0.2854], ["O", "1a", 0.6435, 0.9321, 0.1132], ["O", "1a", 0.7294, 0.8152, 0.6334], ["O", "1a", 0.7373, 0.0861, 0.7871], ["O", "1a", 0.772, 0.4047, 0.6713], ["O", "1a", 0.7843, 0.3731, 0.3989], ["O", "1a", 0.8231, 0.6584, 0.1243], ["O", "1a", 0.8198, 0.2792, 0.9214], ["O", "1a", 0.8442, 0.0476, 0.4238], ["O", "1a", 0.914, 0.7512, 0.4178], ["O", "1a", 0.9457, 0.2418, 0.1935]], "relaxed_in": "r²SCAN+U (U = 2.7 eV on Mo)", "starting_structure": "a calculated one from the Materials Project"}, "ground_state": {"method": "r²SCAN+U", "program": "dft", "energy_above_hull_meV_per_atom": 88, "band_gap_eV": 3.1, "magnetic_order": "ferrimagnetic", "kind_of_order_is_decided_in_this_method": false}, "notes_on_the_results": {"notes": ["Both edges belong to the minority spin.", "The valence bands are as high at the zone-boundary point k = (0, 0, 0.5), to within 0.01 eV.", "HSE06 can hold up moments and open a false gap in a compound of a 4d or 5d metal that is really a metal, as many ruthenates and molybdates are.", "The remaining notes are on the crystal's structure and ground state.", "The lowest calculated mixture of competing phases rests on the fitted energy of Mo, with which that metal's compounds are usually off by 0.1 eV for each of its atoms, and seldom by over 0.3. Alloys and other metal-rich compounds of Mo are left out in r²SCAN+U, and one of them might lower the mixture.", "The magnetic order is undecided, since the lowest states are too close to rank with confidence."]}, "run_times": {"this_property": ["HSE06 single point with band energies (43 atoms, 12 k-points, bands at 6 k-points, spin-polarised): 59 s on 32 vCPUs (AMD EPYC).", "PBEsol+U single point, 2 runs (43 atoms, 6 k-points, spin-polarised): 21 to 30 s each on 4 vCPUs (AMD EPYC).", "PBEsol+U search for the lowest filling of the orbitals (43 atoms, 6 k-points, spin-polarised, light settings): 48 s on 4 vCPUs (AMD EPYC).", "HSE06 single point (43 atoms, 12 k-points, spin-polarised): 41 s on 32 vCPUs (AMD EPYC).", "Together these used 60 vCPU-minutes."]}}